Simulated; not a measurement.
{"material": "amorphous Hf₀.₆Si₀.₄O₁.₂₂N₀.₅₂ on monolayer WSe₂", "family": "amorphous insulators on monolayer channels", "design": {"channel": "WSe2", "host": "Hf", "guest": "Si", "share": 0.4, "nitrogen": 0.3}, "what": "one periodic stack of amorphous Hf₀.₆Si₀.₄O₁.₂₂N₀.₅₂ and monolayer WSe₂, with two interfaces", "formula": "Hf29W12H8N26O61Se24Si19", "method": "A stack is periodic, with one perfect trigonal prismatic sheet of 12 formula units between the two faces of a film of the insulator. The film was melted and quenched alone by the learned potential PET-MAD, with every mass set to 25 u, and four hydrogens on each face, which extra anions balance (two H₂O in an oxide). Restraints kept it within 21 Å, the anions apart, and each hydrogen on an anion near its face. That potential, with D3's dispersion, laid the sheet on the film and set the stack's height. Then r²SCAN+rVV10 relaxed its atoms for up to about eight steps at Γ, and r²SCAN at one other k-point lined up the sheet and the film's middle by the potentials at their atoms. The insulator's edges are medians over 6 cells of the glass alone, which PET-MAD quenched and r²SCAN relaxed. They are from PBE0 with 1/ε∞ of exact exchange, in one snapshot of PET-MAD's zero-point and 300 K vibrations. The sheet is cut from the 2H crystal, as r²SCAN+rVV10 relaxes that. Its edges are the free sheet's in HSE06, each moved as spin–orbit coupling moves r²SCAN's. The code is our DFT code, but for the crystal, the spin–orbit shifts and the glass's ε∞, which are VASP's.", "check_against_measurements": {"summary": "This method failed its check, against 20 barriers for holes by photoemission on MoS₂ and WS₂ of one or more layers. A change of insulator was 1.31 eV off (root mean square), where 0.5 was allowed and predicting no change gives 1.28. The values were 1.0 eV off, and the worst, one each of TiO₂ and ZnO, 2.5 eV. Three changes of channel on silica were 0.95 eV off, against 0.57. Six conduction edges by internal photoemission were from 0.4 eV too low to 1.4 eV too high. These figures are from before hydrogen was tethered to the anions in the melt. The channel's gap, which the barrier for electrons subtracts, is unchecked, as are the density, the permittivity and the bonds.", "properties": {}}, "caveats": ["The barriers rest on the dipoles of the film's faces, which the potential and the assumed amount of hydrogen set, and the standard errors leave that out. The potential feels no long-range field, and nothing keeps a film unpolarised. So a stack's barriers are for the film's middle, between faces whose own can differ by 2 eV. An insulator that is grown on a sheet may meet it quite differently, and its screening of the sheet's gap isn't included.", "A stack has a gap if r²SCAN gives it over 0.3 eV at its one k-point. The others are averaged in, and the mean is unsound if they are the majority.", "By our own rule, a cell is partly crystallised if its cations' strongest Bragg peak is over half a perfect crystal's. Glassy ones have 0.15 to 0.4 of it, and some lie between.", "The hybrid's gaps of these glasses can miss those of real films by about 2 eV either way. Silica's is 9.9 eV against a measured 8.9 (Afanas'ev and Stesmans, 2000).", "The quick quench leaves defects in some films, such as molecules of water, or silicon with under four anions."], "this_stack": {"electron_barrier_ev": 1.067, "hole_barrier_ev": 2.318, "r2scan_gap_at_one_k_point_ev": 2.291}, "mean_of_all_stacks": {"electron_barrier_ev": 1.407, "hole_barrier_ev": 1.985, "percent_with_a_gap": 100.0}, "partly_crystallised": false, "strongest_bragg_peak_of_the_cations": 0.206, "closest_pair_across_without_hydrogen": {"atoms": "Se–O", "angstrom": 3.05}, "hydrogens_on_no_anion": 0, "quench_ps": 14.4, "structure_from_learned_potential": {"lattice_angstrom": [[11.424, 0.0, 0.0], [-5.712, 9.894, 0.0], [0.0, 0.0, 27.012]], "sites_fractional": [["W", 0.16, 0.6466, 0.0579], ["Se", 0.8269, 0.3134, 0.9959], ["Se", 0.8263, 0.3131, 0.1195], ["W", 0.327, 0.9792, 0.0576], ["Se", 0.9933, 0.6459, 0.9961], ["Se", 0.993, 0.6464, 0.1194], ["W", 0.1583, 0.1449, 0.0588], ["Se", 0.8263, 0.8129, 0.9963], ["Se", 0.8278, 0.8142, 0.1195], ["W", 0.326, 0.4793, 0.0588], ["Se", 0.9939, 0.1466, 0.9964], ["Se", 0.9921, 0.1466, 0.1197], ["W", 0.4934, 0.8149, 0.0584], ["Se", 0.161, 0.4795, 0.9966], ["Se", 0.159, 0.4796, 0.1196], ["W", 0.4936, 0.3125, 0.0585], ["Se", 0.16, 0.9802, 0.9963], ["Se", 0.16, 0.9781, 0.1192], ["W", 0.6613, 0.6469, 0.0584], ["Se", 0.3248, 0.3105, 0.9983], ["Se", 0.3263, 0.3122, 0.1201], ["W", 0.8266, 0.9802, 0.0579], ["Se", 0.4938, 0.6479, 0.9981], ["Se", 0.4941, 0.6472, 0.1199], ["W", 0.6603, 0.1467, 0.0577], ["Se", 0.3271, 0.8129, 0.9961], ["Se", 0.3261, 0.8133, 0.1198], ["W", 0.8268, 0.4796, 0.0578], ["Se", 0.4937, 0.1469, 0.9962], ["Se", 0.4934, 0.1456, 0.1194], ["W", 0.9932, 0.8126, 0.0576], ["Se", 0.6592, 0.4795, 0.9966], ["Se", 0.6606, 0.4798, 0.1197], ["W", 0.9926, 0.313, 0.0579], ["Se", 0.66, 0.98, 0.9962], ["Se", 0.6609, 0.981, 0.1197], ["Hf", 0.3963, 0.4091, 0.5924], ["Si", 0.7398, 0.858, 0.4883], ["Hf", 0.6413, 0.6029, 0.3064], ["O", 0.316, 0.9617, 0.5461], ["Hf", 0.6563, 0.4864, 0.4183], ["Si", 0.6623, 0.0716, 0.3277], ["Si", 0.0307, 0.382, 0.5325], ["O", 0.0975, 0.9101, 0.2816], ["O", 0.1149, 0.849, 0.6055], ["O", 0.9649, 0.1681, 0.6679], ["O", 0.8603, 0.2629, 0.7603], ["O", 0.1382, 0.1129, 0.2205], ["Si", 0.8792, 0.805, 0.4001], ["Hf", 0.5248, 0.9232, 0.7294], ["Si", 0.5405, 0.7047, 0.7941], ["O", 0.5218, 0.8019, 0.3775], ["N", 0.5095, 0.6067, 0.7397], ["O", 0.3359, 0.7642, 0.7577], ["N", 0.1798, 0.7582, 0.4873], ["Si", 0.8767, 0.353, 0.4529], ["O", 0.5624, 0.3963, 0.4795], ["Hf", 0.5021, 0.2424, 0.3056], ["O", 0.788, 0.7899, 0.5297], ["O", 0.1082, 0.6726, 0.2707], ["N", 0.0631, 0.7043, 0.7123], ["O", 0.5272, 0.9446, 0.3008], ["O", 0.713, 0.915, 0.7204], ["N", 0.2941, 0.2664, 0.7329], ["O", 0.999, 0.8623, 0.7997], ["O", 0.561, 0.5858, 0.5689], ["O", 0.8971, 0.9473, 0.259], ["Hf", 0.5887, 0.94, 0.4348], ["Hf", 0.7862, 0.9772, 0.6532], ["N", 0.0326, 0.3505, 0.5953], ["N", 0.1502, 0.1722, 0.6116], ["Hf", 0.1046, 0.109, 0.695], ["O", 0.5727, 0.7587, 0.4798], ["O", 0.2625, 0.0233, 0.4565], ["N", 0.3553, 0.439, 0.5101], ["Si", 0.7794, 0.1238, 0.5341], ["Si", 0.7135, 0.7075, 0.5815], ["O", 0.3714, 0.236, 0.547], ["O", 0.0219, 0.4939, 0.4594], ["O", 0.0803, 0.1691, 0.413], ["N", 0.8251, 0.7833, 0.3395], ["Si", 0.2998, 0.9259, 0.485], ["Hf", 0.9458, 0.7527, 0.6647], ["O", 0.5692, 0.858, 0.7927], ["N", 0.8176, 0.684, 0.7273], ["N", 0.8588, 0.2939, 0.5124], ["O", 0.424, 0.4523, 0.9069], ["Hf", 0.8128, 0.3649, 0.3497], ["Hf", 0.9567, 0.72, 0.2972], ["O", 0.8118, 0.6659, 0.6095], ["N", 0.1911, 0.4206, 0.3732], ["O", 0.4405, 0.1131, 0.6267], ["N", 0.3437, 0.6528, 0.3128], ["O", 0.7871, 0.6211, 0.262], ["O", 0.6279, 0.0797, 0.3867], ["Hf", 0.3546, 0.4625, 0.7023], ["O", 0.7658, 0.3842, 0.4262], ["O", 0.8949, 0.2779, 0.4039], ["O", 0.1177, 0.683, 0.8214], ["Hf", 0.2005, 0.0844, 0.3989], ["O", 0.0709, 0.4239, 0.8292], ["O", 0.5437, 0.1028, 0.7414], ["O", 0.3619, 0.1504, 0.3548], ["O", 0.5375, 0.5516, 0.3795], ["O", 0.2486, 0.0985, 0.8096], ["N", 0.6238, 0.7714, 0.2893], ["O", 0.977, 0.3636, 0.3143], ["N", 0.2325, 0.3234, 0.8293], ["N", 0.4098, 0.6104, 0.8345], ["N", 0.188, 0.4866, 0.7363], ["O", 0.7998, 0.4933, 0.7933], ["Si", 0.7876, 0.899, 0.305], ["Hf", 0.6445, 0.5324, 0.763], ["O", 0.3825, 0.8449, 0.6683], ["O", 0.8222, 0.6563, 0.4254], ["N", 0.1711, 0.5472, 0.5423], ["O", 0.3995, 0.1518, 0.2446], ["Hf", 0.4913, 0.9735, 0.6066], ["N", 0.3081, 0.5049, 0.6292], ["Si", 0.1735, 0.5023, 0.6042], ["Si", 0.395, 0.4577, 0.8483], ["Hf", 0.1342, 0.5593, 0.3279], ["N", 0.4581, 0.3786, 0.656], ["Hf", 0.8394, 0.863, 0.7536], ["O", 0.0409, 0.8957, 0.3961], ["N", 0.6705, 0.2161, 0.306], ["Hf", 0.1936, 0.7457, 0.5641], ["N", 0.9376, 0.9218, 0.6807], ["Hf", 0.4402, 0.2192, 0.692], ["O", 0.3188, 0.2657, 0.4442], ["O", 0.6912, 0.7172, 0.8063], ["Hf", 0.2179, 0.6777, 0.6986], ["O", 0.1689, 0.6697, 0.3889], ["Si", 0.0607, 0.027, 0.2694], ["O", 0.3889, 0.7851, 0.5671], ["N", 0.7996, 0.0446, 0.3291], ["Si", 0.3211, 0.262, 0.7951], ["Si", 0.0816, 0.0263, 0.8128], ["Hf", 0.0462, 0.3067, 0.7751], ["Si", 0.4974, 0.7932, 0.3139], ["Si", 0.4064, 0.3251, 0.496], ["O", 0.8081, 0.8694, 0.4341], ["O", 0.4912, 0.4133, 0.2776], ["Si", 0.1666, 0.6361, 0.4473], ["O", 0.6572, 0.4252, 0.3464], ["Hf", 0.3945, 0.632, 0.5183], ["O", 0.2393, 0.0528, 0.6761], ["O", 0.0746, 0.289, 0.5015], ["Hf", 0.973, 0.6731, 0.7791], ["Si", 0.02, 0.2025, 0.6094], ["Hf", 0.007, 0.222, 0.3532], ["O", 0.4408, 0.9408, 0.4669], ["O", 0.6471, 0.2202, 0.8448], ["O", 0.6323, 0.0159, 0.6576], ["O", 0.6915, 0.8168, 0.6123], ["N", 0.2969, 0.5976, 0.4515], ["O", 0.0414, 0.0465, 0.8693], ["O", 0.64, 0.0863, 0.5613], ["O", 0.0936, 0.1259, 0.3178], ["O", 0.1398, 0.6152, 0.6276], ["Hf", 0.3807, 0.5909, 0.3818], ["Hf", 0.2292, 0.5997, 0.8076], ["Hf", 0.7027, 0.279, 0.7778], ["O", 0.8742, 0.0989, 0.5789], ["O", 0.6072, 0.3528, 0.7312], ["N", 0.4772, 0.3925, 0.8134], ["Hf", 0.2478, 0.0585, 0.5995], ["N", 0.0142, 0.0867, 0.7696], ["N", 0.7471, 0.0101, 0.489], ["O", 0.9399, 0.5637, 0.3379], ["Hf", 0.2034, 0.3583, 0.4483], ["H", 0.2322, 0.1354, 0.2194], ["H", 0.1838, 0.7351, 0.2509], ["H", 0.427, 0.3938, 0.2514], ["H", 0.3624, 0.0557, 0.2416], ["H", 0.5961, 0.2486, 0.8647], ["H", 0.0742, 0.0162, 0.8965], ["H", 0.4394, 0.5316, 0.9251], ["H", 0.1739, 0.267, 0.8582]]}, "structure_after_r2scan": {"lattice_angstrom": [[11.424, 0.0, 0.0], [-5.712, 9.894, 0.0], [0.0, 0.0, 27.012]], "sites_fractional": [["W", 0.1766, 0.6194, 0.0748], ["Se", 0.8435, 0.2868, 0.0123], ["Se", 0.8434, 0.286, 0.1363], ["W", 0.3431, 0.9526, 0.0743], ["Se", 0.01, 0.6195, 0.0129], ["Se", 0.0093, 0.6194, 0.1364], ["W", 0.1766, 0.1199, 0.0747], ["Se", 0.8434, 0.7859, 0.0127], ["Se", 0.8435, 0.7867, 0.1366], ["W", 0.343, 0.4528, 0.0745], ["Se", 0.0101, 0.1196, 0.0125], ["Se", 0.0089, 0.1198, 0.1359], ["W", 0.5103, 0.7873, 0.075], ["Se", 0.1769, 0.4535, 0.0125], ["Se", 0.1762, 0.4523, 0.1365], ["W", 0.5105, 0.2867, 0.0743], ["Se", 0.1763, 0.9532, 0.0127], ["Se", 0.1768, 0.9529, 0.1363], ["W", 0.6775, 0.6194, 0.0748], ["Se", 0.343, 0.2859, 0.0127], ["Se", 0.3444, 0.2872, 0.136], ["W", 0.8429, 0.9526, 0.0744], ["Se", 0.5108, 0.6207, 0.0135], ["Se", 0.5102, 0.6195, 0.1365], ["W", 0.6776, 0.1194, 0.0741], ["Se", 0.3433, 0.7858, 0.0128], ["Se", 0.343, 0.7867, 0.1367], ["W", 0.8428, 0.4526, 0.0746], ["Se", 0.5102, 0.1196, 0.0125], ["Se", 0.5113, 0.1193, 0.1355], ["W", 0.0098, 0.7863, 0.0746], ["Se", 0.6768, 0.4531, 0.0125], ["Se", 0.6764, 0.4523, 0.1367], ["W", 0.0099, 0.2867, 0.0742], ["Se", 0.6764, 0.9523, 0.0124], ["Se", 0.6775, 0.9537, 0.1367], ["Hf", 0.3581, 0.3966, 0.5881], ["Si", 0.735, 0.8616, 0.4837], ["Hf", 0.6467, 0.6097, 0.3007], ["O", 0.3081, 0.9651, 0.5403], ["Hf", 0.658, 0.491, 0.4133], ["Si", 0.6652, 0.0757, 0.3225], ["Si", 0.0229, 0.3888, 0.5282], ["O", 0.108, 0.9126, 0.2807], ["O", 0.1049, 0.8564, 0.599], ["O", 0.9607, 0.1774, 0.6622], ["O", 0.8534, 0.277, 0.7556], ["O", 0.1689, 0.136, 0.2286], ["Si", 0.882, 0.8093, 0.3965], ["Hf", 0.5158, 0.9318, 0.725], ["Si", 0.529, 0.7112, 0.7906], ["O", 0.5234, 0.8048, 0.3726], ["N", 0.4991, 0.6161, 0.7355], ["O", 0.3237, 0.7767, 0.7532], ["N", 0.179, 0.763, 0.4805], ["Si", 0.8756, 0.3572, 0.4472], ["O", 0.5616, 0.4057, 0.475], ["Hf", 0.5075, 0.2527, 0.3028], ["O", 0.7753, 0.7939, 0.5277], ["O", 0.1158, 0.6763, 0.2651], ["N", 0.0508, 0.7124, 0.7076], ["O", 0.5321, 0.9479, 0.2952], ["O", 0.7042, 0.9266, 0.7163], ["N", 0.2874, 0.2778, 0.7289], ["O", 0.9881, 0.8711, 0.795], ["O", 0.5351, 0.6013, 0.5647], ["O", 0.9133, 0.9592, 0.2571], ["Hf", 0.5835, 0.9419, 0.4297], ["Hf", 0.7776, 0.9903, 0.6492], ["N", 0.0164, 0.3583, 0.5916], ["N", 0.1513, 0.1928, 0.6042], ["Hf", 0.0946, 0.1183, 0.6909], ["O", 0.5677, 0.7629, 0.4744], ["O", 0.2634, 0.0333, 0.4511], ["N", 0.3494, 0.4415, 0.5069], ["Si", 0.7734, 0.1277, 0.5285], ["Si", 0.6902, 0.7151, 0.5788], ["O", 0.3635, 0.2364, 0.5412], ["O", 0.0236, 0.4963, 0.4532], ["O", 0.0773, 0.1778, 0.4122], ["N", 0.8317, 0.7888, 0.3354], ["Si", 0.2962, 0.9318, 0.4787], ["Hf", 0.9278, 0.757, 0.6605], ["O", 0.556, 0.8636, 0.7884], ["N", 0.8063, 0.6931, 0.7235], ["N", 0.8533, 0.2979, 0.5064], ["O", 0.3835, 0.4468, 0.9067], ["Hf", 0.8179, 0.3708, 0.3439], ["Hf", 0.9631, 0.7223, 0.2926], ["O", 0.783, 0.6687, 0.6084], ["N", 0.1944, 0.4236, 0.368], ["O", 0.429, 0.1165, 0.6217], ["N", 0.3509, 0.6537, 0.3081], ["O", 0.7934, 0.6273, 0.2573], ["O", 0.628, 0.0812, 0.3813], ["Hf", 0.3434, 0.4727, 0.6987], ["O", 0.7653, 0.3879, 0.4203], ["O", 0.8952, 0.2823, 0.3984], ["O", 0.1063, 0.696, 0.817], ["Hf", 0.1992, 0.096, 0.394], ["O", 0.0647, 0.4405, 0.8249], ["O", 0.5372, 0.1106, 0.7381], ["O", 0.3667, 0.164, 0.3515], ["O", 0.543, 0.5575, 0.3741], ["O", 0.238, 0.1067, 0.8045], ["N", 0.6333, 0.78, 0.2845], ["O", 0.9807, 0.3673, 0.3095], ["N", 0.217, 0.328, 0.8253], ["N", 0.3989, 0.6177, 0.8312], ["N", 0.1808, 0.5001, 0.7329], ["O", 0.7873, 0.5013, 0.7883], ["Si", 0.7963, 0.9067, 0.3011], ["Hf", 0.6338, 0.5395, 0.7595], ["O", 0.3756, 0.852, 0.6632], ["O", 0.8251, 0.6586, 0.4205], ["N", 0.163, 0.5532, 0.5383], ["O", 0.4121, 0.1598, 0.2412], ["Hf", 0.4847, 0.9804, 0.6021], ["N", 0.2876, 0.5067, 0.6266], ["Si", 0.1572, 0.5101, 0.6007], ["Si", 0.3769, 0.4632, 0.8468], ["Hf", 0.1411, 0.5616, 0.3221], ["N", 0.4442, 0.3849, 0.6491], ["Hf", 0.8278, 0.8718, 0.7497], ["O", 0.0432, 0.9038, 0.395], ["N", 0.6731, 0.2212, 0.3015], ["Hf", 0.1859, 0.7524, 0.5582], ["N", 0.9277, 0.9309, 0.6762], ["Hf", 0.4287, 0.23, 0.6862], ["O", 0.3184, 0.276, 0.4394], ["O", 0.6801, 0.7248, 0.8022], ["Hf", 0.208, 0.6885, 0.6941], ["O", 0.177, 0.6729, 0.3829], ["Si", 0.0748, 0.0323, 0.2712], ["O", 0.3816, 0.7906, 0.563], ["N", 0.8048, 0.0518, 0.3241], ["Si", 0.3111, 0.2715, 0.7918], ["Si", 0.0715, 0.035, 0.8079], ["Hf", 0.0396, 0.3217, 0.7718], ["Si", 0.5034, 0.7968, 0.3089], ["Si", 0.4052, 0.3322, 0.4916], ["O", 0.8063, 0.8692, 0.4307], ["O", 0.4947, 0.4213, 0.2731], ["Si", 0.1699, 0.6404, 0.4417], ["O", 0.6651, 0.4349, 0.3406], ["Hf", 0.3953, 0.6402, 0.5166], ["O", 0.2279, 0.0634, 0.6697], ["O", 0.0713, 0.2945, 0.5006], ["Hf", 0.9617, 0.6823, 0.7749], ["Si", 0.0138, 0.2134, 0.6034], ["Hf", 0.0112, 0.2283, 0.3506], ["O", 0.4387, 0.948, 0.4615], ["O", 0.647, 0.2262, 0.84], ["O", 0.6252, 0.0303, 0.6539], ["O", 0.676, 0.8311, 0.6085], ["N", 0.2974, 0.5996, 0.4479], ["O", 0.028, 0.0547, 0.8637], ["O", 0.634, 0.0896, 0.556], ["O", 0.097, 0.1189, 0.3227], ["O", 0.1275, 0.6265, 0.6228], ["Hf", 0.3838, 0.5927, 0.3778], ["Hf", 0.2218, 0.6165, 0.8043], ["Hf", 0.6923, 0.2867, 0.7731], ["O", 0.8689, 0.1055, 0.5737], ["O", 0.5913, 0.3589, 0.7278], ["N", 0.464, 0.4035, 0.8116], ["Hf", 0.2391, 0.063, 0.5932], ["N", 0.0058, 0.0958, 0.7642], ["N", 0.7431, 0.0144, 0.4835], ["O", 0.9476, 0.5698, 0.3336], ["Hf", 0.2, 0.3653, 0.4467], ["H", 0.2581, 0.1423, 0.2276], ["H", 0.1897, 0.7395, 0.2447], ["H", 0.437, 0.4028, 0.2445], ["H", 0.4148, 0.0827, 0.2282], ["H", 0.588, 0.2251, 0.8654], ["H", 0.0513, 0.0178, 0.8915], ["H", 0.4211, 0.5295, 0.9254], ["H", 0.1563, 0.2707, 0.8536]]}, "definitions": "The barrier for holes is the channel's valence edge less the insulator's, and that for electrons is the insulator's conduction edge less the channel's. By our own rule, the glass's valence edge passes over one filled level for every 20 anions, which in oxides usually puts it 0.2 to 0.7 eV under the highest, and with nitrogen can put it further. Its conduction edge passes over up to as many empty levels that are spread over fewer than ten atoms.", "run_times": ["r²SCAN and HSE06 on the channel in our DFT code, 2 runs (3 to 12 atoms): 24 to 45 s each on 16 vCPUs (AMD EPYC, Intel Xeon).", "melt, quench and vibrations of the glass with PET-MAD, 6 runs (110 atoms): 1,594 to 2,235 s each on 4 vCPUs (AMD EPYC).", "r²SCAN relaxation of the glass in our DFT code, 6 runs (110 atoms): 132 to 493 s each on 16 vCPUs (AMD EPYC, Intel Xeon).", "levels of the glass in our DFT code, once with HSE06 and twice with dielectric-dependent PBE0, 6 runs (110 atoms): 408 to 631 s each on 16 vCPUs (AMD EPYC, Intel Xeon).", "melt and quench of the film with PET-MAD, 16 runs (143 atoms): 850 to 3,036 s each on 4 vCPUs (AMD EPYC, Intel Xeon).", "relaxation of the sheet on the film with PET-MAD and D3, 16 runs (179 atoms): 401 to 699 s each on 4 vCPUs (AMD EPYC).", "r²SCAN+rVV10 relaxation of the stack in our DFT code, 16 runs (179 atoms): 106 to 358 s each on 16 vCPUs (AMD EPYC, Intel Xeon)."]}